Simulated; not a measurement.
{"material": "amorphous Nb₅₁Ta₃₇La₁₂ oxide", "family": "optical oxide films and glasses", "design": {"base": "Nb", "second": "Ta", "second_percent": 37, "third": "La", "third_percent": 12, "fourth": null, "fourth_percent": 0}, "nominal_atomic_percent": {"La": 3.55, "Nb": 15.09, "O": 70.41, "Ta": 10.95}, "method": "The learned potential PET-MAD-S 1.6 cooled 6 melts of about 101 atoms (starting temperature 4000 to 4400 K) at 88 to 98 K/ps, with its pressure corrected to DFT's, to 45% of their starting temperature, and then to 300 K in a few ps. r²SCAN+rVV10 then relaxed each glass's atoms and volume at 0 K. Springs kept the hot anions from pairing. So fast a quench leaves more disorder than a real glass has, and the composition may really crystallise or unmix. VASP then calculated the cells in r²SCAN+rVV10 at one k-point, without spin. A cell counts as relaxed if no force is over 0.15 eV/Å. A learned potential proposes how the ions follow a strain or a field, and directions in which it slides are pinned. That can leave one cell's modulus a fifth too high. The moduli are Voigt's averages, an upper bound. Neighbours are counted within 1.32 times the cation's usual distance to its three nearest anions, and their means are over the cations. The mean bond length averages each kind of bond's median. The formation energy is from the elements' crystals and molecules, whose runs had their own cutoff and k-meshes, with no correction. The electrons' responses are plain r²SCAN's. The spectrum is of independent electrons on a finer mesh, with the empty bands raised by HSE06's shift. Tauc's line is fitted where α is 30,000 to 200,000 per cm, and no gap is given where it ends well below the cells' lowest transitions. The index is at 633 nm, from ε∞ in a finite field, with that spectrum's dispersion.", "check_against_measurements": {"summary": "Against measurements on dense films and bulk glasses of oxides and oxynitrides, this method's mean error, and its root-mean-square error in a change, were: density 1% low and 5% (45 cases); Young's modulus 18% low and 21% (29 cases); index 1% high and 3% (34 cases); dielectric constant κ 3% low and 37% (76 cases); Tauc gap 13% low and 23% (31 cases, and 1 with no value). Over amorphous materials of all sorts, they were 1% high and 2% for 50 bond lengths, and 1% high and 13% for 53 coordination numbers. No formation energy or thermal conductivity was compared.", "properties": {"density": {"bar": "met", "least_change_taken_as_resolved": "12%"}, "Young's modulus": {"bar": "missed, with an error in a change of 21% (23% among films), against a bar of 11% and 64% for predicting no change", "least_change_taken_as_resolved": "26%"}, "refractive index": {"bar": "missed, with an error in a change of 4.1% among films, against a bar of 3.5% and 19% for predicting no change", "least_change_taken_as_resolved": "7%"}, "dielectric constant κ": {"bar": "missed, with an error in a change of 37% (45% among films), against a bar of 15% and 90% for predicting no change", "least_change_taken_as_resolved": "57%"}, "Tauc gap": {"bar": "missed, with an error in a change of 23%, against a bar of 9% and 39% for predicting no change", "least_change_taken_as_resolved": "26%"}, "mean bond length": {"bar": "missed, with an error in a change of 2.7% among films, against a bar of 2% and 22% for predicting no change", "least_change_taken_as_resolved": "4%"}, "mean coordination number": {"bar": "missed, with an error in a change of 13% (15% among films), against a bar of 10% and 69% for predicting no change", "least_change_taken_as_resolved": "17%"}}}, "density_g_per_cm3": {"mean": 5.714, "standard_error": 0.068, "cells": 6}, "youngs_modulus_gpa": {"mean": 71.78, "standard_error": 4.487, "cells": 6}, "refractive_index": {"mean": 2.129, "standard_error": 0.005, "cells": 4}, "static_dielectric_constant": {"mean": 23.037, "standard_error": 0.566, "cells": 4}, "tauc_gap_ev": {"mean": 4.333, "standard_error": 0.064, "cells": 4}, "mean_coordination": {"mean": 5.8, "standard_error": 0.063, "cells": 6}, "mean_bond_length_angstrom": {"mean": 2.043, "standard_error": 0.007, "cells": 6}, "formation_energy_ev_per_atom": {"mean": -3.025, "standard_error": 0.01, "cells": 6}, "reuss_lower_bound_on_youngs_modulus_gpa": 61.82, "neighbours": {"La": {"O": {"number": 7.364, "median_distance_angstrom": 2.521}}, "Nb": {"O": {"number": 5.576, "median_distance_angstrom": 1.957}}, "O": {"La": {"number": 0.379, "median_distance_angstrom": 2.521}, "Nb": {"number": 1.199, "median_distance_angstrom": 1.957}, "Ta": {"number": 0.862, "median_distance_angstrom": 1.952}}, "Ta": {"O": {"number": 5.591, "median_distance_angstrom": 1.952}}}, "spectrum": {"note": "Near and below the gap it includes the defect states that so fast a quench leaves.", "photon_energy_ev": [3.3, 3.8, 4.3, 4.8, 5.3, 5.8, 6.3, 6.8, 7.3], "epsilon_2": [0.0, 0.0, 0.011, 0.657, 2.447, 4.39, 5.392, 5.651, 5.308]}, "notes_on_the_results": {"remarks": ["HSE06's highest filled and lowest empty levels at Γ, which may be a defect's, lie 4.47, 4.31, 4.27, 4.47 eV apart in the cells. It puts the six levels on each side of the gap 1.06 eV further apart, on average, than r²SCAN does.", "Tauc's line is fitted to the cells' mean r²SCAN spectrum of independent electrons, raised by that much, where α is 30,000 to 200,000 cm⁻¹. α first reaches 10,000 cm⁻¹ at 4.50 eV and 100,000 cm⁻¹ at 4.95 eV.", "The cells' own indices are 2.129, 2.115, 2.134, 2.136, and those cells' mean density is 5.790 g/cm³."]}, "run_times": ["melt and quench on the learned potential PET-MAD-S 1.6 (with VASP's single points, to correct its pressure), 6 runs (101 to 102 atoms): 9,878 to 11,920 s each on 4 vCPUs (AMD EPYC).", "r²SCAN+rVV10 relaxation in VASP, 6 runs (101 to 102 atoms): 613 to 3,065 s each on 16 vCPUs (AMD EPYC).", "r²SCAN response to a field in VASP, 4 runs (101 to 102 atoms): 2,484 to 8,393 s each on 16 vCPUs (AMD EPYC, Intel Xeon).", "r²SCAN+rVV10 force constants in VASP, 4 runs (101 to 102 atoms): 636 to 1,177 s each on 16 vCPUs (AMD EPYC, Intel Xeon).", "r²SCAN+rVV10 elastic constants in VASP, 6 runs (101 to 102 atoms): 1,484 to 2,147 s each on 16 vCPUs (AMD EPYC, Intel Xeon).", "HSE06 levels in VASP, 4 runs (101 to 102 atoms): 393 to 419 s each on 16 vCPUs (AMD EPYC, Intel Xeon).", "r²SCAN optical spectrum in VASP, 4 runs (101 to 102 atoms): 950 to 1,275 s each on 16 vCPUs (AMD EPYC, Intel Xeon).", "r²SCAN response to a field in VASP (again, by damped steps, as the Born charges had missed their sum rule) (101 atoms): 5,956 s on 16 vCPUs (AMD EPYC)."]}